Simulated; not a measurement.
{"formula": "Fe3Pd4Cu", "space_group": "I4/mmm", "property": "Bader charges", "method": {"name": "r²SCAN, with Bader's analysis of the density", "program": "our DFT code", "known_error": "In our tests on over 100 crystals, our DFT code's and VASP's mean charges of an element differed by 0.01 e in the median, and by about 0.3 e at most, in perchlorates, where our DFT code's match a calculation with all the electrons."}, "notes": ["Sites are numbered by element in the order of the structure's list, and are given only where an element's atoms differ by 0.05 e or more.", "A Bader charge is not an oxidation state: in a salt it's usually smaller, and in an alloy it also counts how the atoms share the space.", "Our own script averages the atoms' charges, and gives any maximum of the density on a bond between two like atoms of a non-metal or metalloid to those atoms.", "Electrons between the atoms, as in an electride, count as an atom's unless the density has a maximum there.", "The remaining notes are on the crystal's structure and ground state.", "r²SCAN puts the magnetic metals Cr, Fe and Co too low in energy beside many of their compounds, so one that has been made can seem unstable, most of all where that element is among its competing phases.", "r²SCAN can give a metal moments that are too large, or that the real one lacks, and can choose the wrong order."], "values": {"mean_charges_e": {"Fe": 0.65, "Pd": -0.52, "Cu": 0.11}, "charges_of_unlike_sites_e": {"Fe1": 0.74, "Fe2": 0.61}, "mean_basin_volumes_Å3": {"Fe": 11.0, "Pd": 16.2, "Cu": 11.3}}, "structure": {"cell": {"a": 3.881, "c": 14.474}, "sites": [["Fe", "2a", 0, 0, 0], ["Fe", "4e", 0, 0, 0.2519], ["Pd", "8g", 0, 0.5, 0.123], ["Cu", "2b", 0, 0, 0.5]], "relaxed_in": "r²SCAN", "starting_structure": "a calculated one from the Alexandria database"}, "ground_state": {"method": "r²SCAN", "program": "our DFT code", "energy_above_hull_meV_per_atom": 18, "magnetic_order": "ferromagnetic"}, "run_times": {"this_property": ["Our DFT code, r²SCAN single point with Bader charges (8 atoms, 800 k-points, spin-polarised): 85 s on 4 vCPUs (AMD EPYC)."]}}